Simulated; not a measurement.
{"formula": "CsTlNiI4", "space_group": "P2_1/m", "property": "orbital make-up of the electronic states", "method": {"name": "r²SCAN+U+rVV10 (U = 2.4 eV on Ni), with Löwdin's projections of the states", "program": "our DFT code", "known_error": "In our tests on eleven compounds of Cr to Ni, VASP's U, which acts on other orbitals than our DFT code's, gave the d states 1 to 9 points more of the valence edge, in one made the lowest empty state another band's, and moved the d states' centre up by up to 0.4 eV and the anion's p down by up to 0.6 in the five where those were compared, while another choice of orbitals often changes a share by 10 to 60% of itself."}, "notes": ["Our DFT code projects the states on free atoms' orbitals, made orthogonal by Löwdin's method, and our own script averages over energy, so counts and shares are approximate.", "A shell's centre is the mean energy of the middle 80% of its filled states, over all its element's atoms, and its marks are the means around their 10% and 90% points. Its count includes its share of the bonds, so a formally empty shell has one too.", "Energies are from the valence-band top, and states are counted down to −12 eV, or −17 for Cs 5p, Tl 6s, Tl 6p and I 5p. A shell may have gaps between its marks, so its centre is a mean and needn't be a level. Weight in a distant band can pull a mark far out, and the centre too.", "The U lowers the filled states of the shell that it acts on and raises the empty ones, so these figures depend on its size.", "The shares of the highest filled and the lowest empty state are means over any states that are degenerate with them. Those within 0.3 eV can differ, since a flatter band nearby can outweigh that state.", "The rest of the states lies in shells that aren't named, such as most elements' outer s, or in no orbital, as between the atoms. Most metals' empty p shells aren't projected on, so their neighbours' counts and shares take in part of that weight.", "The empty d shell of Cs isn't projected on, so the other atoms' shares take in part of that weight.", "These states are calculated without spin–orbit coupling, which would split Cs 5p, I 5p and Tl 6p.", "The remaining notes are on the crystal's structure and ground state.", "In our tests on five chlorides and bromides, the gap in r²SCAN with a U was up to 1.5 eV too narrow.", "With spin–orbit coupling a gap in r²SCAN+U+rVV10 is usually too narrow, so it needn't be nearer the real one than the gap without.", "r²SCAN+U+rVV10 can choose the wrong magnetic order, or give one to a crystal that really has none."], "caution": "The crystal's structure or ground state is in some doubt; see the notes after the results.", "values": {"filled_shells": {"Cs 5p": {"electrons_per_atom": 6.0, "centre_eV": -7.52, "lower_mark_eV": -7.6, "upper_mark_eV": -7.5}, "Tl 6s": {"electrons_per_atom": 2.0, "centre_eV": -3.86, "lower_mark_eV": -4.7, "upper_mark_eV": -0.6}, "Tl 6p": {"electrons_per_atom": 0.9, "centre_eV": null, "lower_mark_eV": null, "upper_mark_eV": -0.8}, "Ni 3d": {"electrons_per_atom": 8.4, "centre_eV": -3.88, "lower_mark_eV": -5.2, "upper_mark_eV": -1.7}, "I 5p": {"electrons_per_atom": 5.5, "centre_eV": -1.35, "lower_mark_eV": -3.3, "upper_mark_eV": -0.3}}, "shares_within_0.3_eV_of_the_valence_band_top_percent": {"I 5p": 88, "Tl 6s": 6, "Ni 3d": 4, "Tl 6p": 1, "the rest": 1}, "shares_within_0.3_eV_of_the_conduction_band_bottom_percent": {"Ni 3d": 74, "I 5p": 21, "Tl 6p": 1, "the rest": 4}, "shares_of_the_highest_filled_state_percent": {"I 5p": 79, "Tl 6s": 18, "Ni 3d": 2, "the rest": 1}, "shares_of_the_lowest_empty_state_percent": {"Ni 3d": 76, "I 5p": 18, "Tl 6p": 1, "the rest": 5}}, "structure": {"cell": {"a": 6.982, "b": 7.937, "c": 10.483, "beta": 103.41}, "sites": [["Cs", "2e", 0.2044, 0.25, 0.4209], ["Tl", "2e", 0.6509, 0.25, 0.9638], ["Ni", "2e", 0.0986, 0.25, 0.8032], ["I", "2e", 0.1714, 0.25, 0.056], ["I", "2e", 0.7671, 0.25, 0.6334], ["I", "4f", 0.2918, -0.0067, 0.7469]], "relaxed_in": "r²SCAN+U+rVV10 (U = 2.4 eV on Ni)", "starting_structure": "a calculated one from the Alexandria database"}, "ground_state": {"method": "r²SCAN+U+rVV10", "program": "our DFT code", "energy_above_hull_meV_per_atom": 31, "magnetic_order": "antiferromagnetic"}, "notes_on_the_results": {"notes": ["Part of Tl 6p lies far down, among the s bands, which pull its lower mark down to −11.8 eV, and can pull its centre too, which comes out at −3.39 eV, so neither is given as a value.", "The highest energy at which Cs 5p holds most of the states is −7.44 eV, and the next band begins 2.15 eV above that.", "The remaining notes are on the crystal's structure and ground state.", "The electrons with a U may settle in several states, and this is the lowest that a search found in this cell.", "The ground state's band edges weren't searched for again with spin–orbit coupling, so its gap with that may be too wide."]}, "run_times": {"this_property": ["Our DFT code, r²SCAN+U+rVV10 single point with density of states (28 atoms, 3×3×3 k-mesh, 6×6×6 k-mesh for the density of states, spin-polarised): 13 min on 16 vCPUs (Intel Xeon)."]}}